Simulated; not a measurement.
{"material": "amorphous Ge₂₈Te₅₆Se₁₆", "family": "selector and phase-change alloys", "design": {"base": "Te", "second": "Se", "second_percent": 16, "third": "Ge", "third_percent": 28, "fourth": null, "fourth_percent": 0}, "nominal_atomic_percent": {"Ge": 28.0, "Se": 16.0, "Te": 56.0}, "method": "One cell of this glass, which learned potentials quenched from the melt and DFT then relaxed. One cell's values scatter about the glass's. The melts were cooled under a load, which was chosen to bring six trial glasses near their measured densities. So fast a quench leaves more disorder than a real glass has, and the composition may really crystallise or unmix. VASP then calculated the cells in r²SCAN+rVV10 at one k-point, without spin. A cell counts as relaxed if no force is over 0.15 eV/Å. A learned potential proposes how the ions follow a strain or a field, and directions in which it slides are pinned. That can leave one cell's modulus a fifth too high. The moduli are Voigt's averages, an upper bound. Neighbours are counted within 0.4 Å of the sum of their covalent radii but not across four-membered rings, and their means are over the atoms. The mean bond length averages each kind of bond's median. The formation energy is from the elements' crystals and molecules, whose runs had their own cutoff and k-meshes, with no correction. The electrons' responses are plain r²SCAN's. The spectrum is of independent electrons on a finer mesh, with the empty bands raised by HSE06's shift. Tauc's line is fitted where α is 100,000 to 400,000 per cm. The index is at 1550 nm, from that spectrum alone. The index leaves out the defects' absorption, below the Tauc gap or under 0.25 eV in r²SCAN. A nearly gapless cell's index can be a fifth from the others'.", "check_against_measurements": {"summary": "Against measurements on chalcogenide films and glasses, this method's mean error, and its root-mean-square error in a change, were: density 3% low and 4% (32 cases, and 1 with no value); Young's modulus 14% low and 20% (32 cases); index 7% high and 11% (18 cases); dielectric constant κ 4% high and 24% (8 cases, and 2 with no value); Tauc gap 22% low and 29% (27 cases). Over amorphous materials of all sorts, they were 1% high and 2% for 50 bond lengths, and 1% high and 13% for 53 coordination numbers. Between like materials the Tauc gap did no better than predicting no change. There were too few cases to judge dielectric constant κ. No formation energy or thermal conductivity was compared.", "properties": {"density": {"bar": "met", "least_change_taken_as_resolved": "10%"}, "Young's modulus": {"bar": "missed, with an error in a change of 20%, against a bar of 13% and 44% for predicting no change", "least_change_taken_as_resolved": "22%"}, "refractive index": {"bar": "missed, with an error in a change of 11%, against a bar of 3.5% and 22% for predicting no change", "least_change_taken_as_resolved": "13%"}, "mean bond length": {"bar": "missed, with an error in a change of 2.7% among films, against a bar of 2% and 22% for predicting no change", "least_change_taken_as_resolved": "4%"}, "mean coordination number": {"bar": "missed, with an error in a change of 13% (15% among films), against a bar of 10% and 69% for predicting no change", "least_change_taken_as_resolved": "17%"}}, "failed": {"Tauc gap, between like materials": "an error in a change of 29%, against a bar of 9% and 24% for predicting no change"}}, "atoms_in_the_cell": {"Ge": 28, "Se": 16, "Te": 56}, "density_g_per_cm3": 5.155, "youngs_modulus_gpa": 21.28, "mean_coordination": 2.6, "mean_bond_length_angstrom": 2.612, "formation_energy_ev_per_atom": -0.008, "static_dielectric_constant": 21.741, "refractive_index": 3.914, "tauc_gap_ev": 0.754, "bulk_modulus_gpa": 16.296, "shear_modulus_gpa": 8.297, "electronic_dielectric_constant": 12.766, "hse06_gap_between_levels_at_gamma_ev": 0.879, "failures": [], "structure_from_the_learned_potential": {"cubic_cell_side_angstrom": 14.973, "positions_angstrom": {"Ge": [[1.527, 5.858, 12.929], [9.176, 1.209, 13.208], [4.928, 14.278, 0.993], [1.448, 7.353, 5.331], [0.239, 2.73, 13.323], [14.694, 0.348, 6.055], [3.136, 4.461, 7.334], [2.963, 12.764, 1.103], [6.981, 9.085, 10.57], [5.617, 13.221, 6.342], [12.145, 8.869, 10.863], [12.667, 13.1, 8.864], [3.648, 3.443, 10.969], [5.615, 11.182, 3.196], [6.75, 1.945, 13.131], [14.665, 7.534, 2.207], [12.186, 6.375, 8.448], [2.377, 8.987, 14.634], [12.28, 8.59, 14.653], [9.446, 6.107, 3.766], [13.56, 11.414, 1.89], [4.23, 11.187, 9.566], [9.89, 3.388, 1.207], [1.437, 12.501, 7.916], [4.794, 7.856, 7.259], [4.539, 0.314, 8.867], [12.376, 14.206, 4.08], [6.123, 2.926, 1.818]], "Se": [[5.996, 11.043, 5.524], [1.497, 9.075, 1.88], [5.101, 5.593, 8.039], [10.531, 3.059, 13.864], [0.512, 5.881, 3.696], [3.247, 11.573, 3.13], [2.686, 2.692, 8.874], [2.43, 12.572, 10.207], [0.998, 8.196, 12.875], [13.833, 10.995, 8.736], [14.602, 4.661, 12.101], [11.092, 7.845, 12.721], [12.464, 1.081, 5.637], [13.733, 7.375, 9.965], [13.697, 10.492, 14.517], [5.062, 10.141, 11.522]], "Te": [[2.377, 4.98, 0.293], [7.209, 8.676, 7.976], [13.435, 6.352, 0.324], [11.985, 0.027, 1.66], [10.688, 3.202, 7.994], [10.372, 9.529, 9.026], [5.287, 14.732, 13.4], [8.707, 8.499, 4.637], [9.873, 0.483, 10.716], [10.49, 13.499, 7.543], [9.912, 5.45, 9.399], [13.065, 9.146, 3.59], [10.432, 9.005, 1.48], [0.269, 9.681, 5.368], [6.99, 12.974, 1.919], [8.2, 4.241, 5.087], [10.859, 11.77, 1.782], [0.267, 3.32, 0.886], [6.945, 8.359, 14.083], [3.402, 5.987, 11.184], [6.664, 1.536, 7.658], [14.85, 13.268, 4.405], [11.845, 3.049, 2.915], [8.968, 10.546, 11.515], [13.478, 0.813, 13.029], [2.513, 1.699, 12.512], [6.053, 4.046, 14.422], [1.064, 6.103, 7.663], [2.901, 9.321, 8.299], [7.548, 12.878, 12.465], [3.983, 7.729, 4.753], [14.866, 14.723, 8.64], [11.903, 5.602, 4.236], [7.255, 6.827, 11.828], [7.19, 0.036, 5.367], [2.967, 11.419, 13.849], [6.244, 2.857, 10.734], [0.473, 13.808, 13.298], [4.015, 1.425, 2.144], [4.514, 7.534, 0.205], [5.914, 4.763, 3.724], [13.522, 4.328, 7.535], [0.579, 2.612, 5.108], [3.264, 3.249, 5.019], [11.568, 8.187, 6.722], [9.466, 13.816, 14.303], [12.103, 2.046, 10.137], [6.239, 12.81, 8.855], [8.955, 5.824, 1.212], [6.634, 8.776, 2.664], [13.793, 10.903, 11.382], [3.269, 14.362, 6.571], [0.663, 14.03, 1.15], [11.767, 13.078, 11.352], [10.744, 12.356, 5.003], [8.244, 1.464, 1.898]]}}, "structure_relaxed_by_dft": {"cubic_cell_side_angstrom": 14.984, "positions_angstrom": {"Ge": [[1.506, 5.845, 12.98], [9.303, 1.171, 13.189], [4.788, 14.323, 0.962], [1.509, 7.22, 5.301], [0.205, 2.688, 13.357], [0.165, 0.132, 6.042], [3.17, 4.41, 7.499], [2.892, 12.71, 1.153], [6.947, 8.958, 10.511], [5.644, 13.241, 6.49], [12.194, 8.873, 10.83], [12.695, 13.139, 8.883], [3.696, 3.438, 11.124], [5.63, 11.321, 3.284], [6.864, 1.868, 13.072], [14.68, 7.534, 2.243], [12.206, 6.38, 8.344], [2.396, 8.929, 14.669], [12.34, 8.708, 14.527], [9.237, 6.178, 3.73], [13.807, 11.236, 2.014], [4.185, 11.257, 9.58], [9.927, 3.456, 1.198], [1.351, 12.494, 8.322], [4.732, 7.995, 7.374], [4.532, 0.383, 8.978], [12.466, 14.221, 4.113], [6.032, 3.007, 1.568]], "Se": [[6.102, 11.098, 5.594], [1.444, 9.157, 1.87], [5.037, 5.705, 8.229], [10.608, 3.066, 13.86], [0.49, 5.801, 3.679], [3.263, 11.681, 3.27], [2.687, 2.645, 9.055], [2.524, 12.643, 10.502], [1.025, 8.204, 12.863], [13.782, 11.088, 8.497], [14.609, 4.632, 12.117], [11.136, 7.816, 12.675], [12.858, 1.024, 5.641], [13.726, 7.322, 9.934], [13.579, 10.674, 14.108], [4.782, 9.654, 11.218]], "Te": [[2.303, 4.942, 0.348], [7.298, 8.548, 7.945], [13.457, 6.46, 0.277], [12.041, 0.149, 1.713], [10.81, 3.108, 7.839], [10.359, 9.549, 9.06], [5.311, 14.703, 13.355], [8.725, 8.67, 4.506], [9.934, 0.4, 10.681], [10.504, 13.745, 7.599], [9.902, 5.381, 9.118], [13.062, 9.057, 3.695], [10.615, 9.158, 1.492], [0.335, 9.527, 5.375], [6.903, 13.16, 1.974], [7.504, 4.64, 4.935], [11.068, 11.906, 1.88], [0.151, 3.284, 0.909], [6.868, 8.262, 14.065], [3.38, 6.003, 11.239], [6.689, 1.552, 7.751], [14.728, 12.826, 4.133], [11.715, 3.003, 3.068], [8.865, 10.415, 11.592], [13.484, 0.736, 12.998], [2.532, 1.667, 12.683], [5.975, 4.003, 14.146], [1.079, 6.069, 7.676], [2.843, 9.902, 7.789], [7.656, 12.88, 12.613], [4.065, 7.693, 4.821], [14.856, 14.76, 8.881], [11.593, 5.536, 4.51], [7.254, 6.721, 11.822], [7.019, 0.103, 5.366], [3.324, 11.28, 14.009], [6.27, 2.791, 10.681], [0.565, 13.894, 13.24], [3.943, 1.499, 2.05], [4.478, 7.364, 0.21], [5.597, 5.097, 3.063], [13.63, 4.37, 7.423], [0.746, 2.583, 5.135], [3.414, 3.188, 5.249], [11.552, 8.283, 6.714], [9.626, 13.854, 14.405], [12.131, 1.999, 10.064], [6.294, 12.787, 9.027], [9.001, 5.89, 1.125], [6.601, 8.948, 2.59], [13.875, 10.861, 11.412], [3.263, 14.27, 6.73], [0.489, 13.841, 1.164], [11.861, 12.945, 11.384], [10.73, 12.501, 5.095], [8.176, 1.609, 1.865]]}}, "run_times": ["melt and quench on a learned NEP in LAMMPS, and an anneal on PET-MAD-S 1.6, 6 runs (100 atoms): 673 to 742 s each on 4 vCPUs (Intel Xeon).", "r²SCAN+rVV10 relaxation in VASP, 6 runs (100 atoms): 939 to 1,216 s each on 16 vCPUs (AMD EPYC, Intel Xeon).", "r²SCAN response to a field in VASP, 4 runs (100 atoms): 1,127 to 3,684 s each on 16 vCPUs (AMD EPYC, Intel Xeon).", "r²SCAN+rVV10 force constants in VASP, 4 runs (100 atoms): 676 to 1,072 s each on 16 vCPUs (AMD EPYC).", "r²SCAN+rVV10 elastic constants in VASP, 6 runs (100 atoms): 719 to 1,774 s each on 16 vCPUs (AMD EPYC, Intel Xeon).", "HSE06 levels in VASP, 4 runs (100 atoms): 171 to 262 s each on 16 vCPUs (AMD EPYC, Intel Xeon).", "r²SCAN optical spectrum in VASP, 4 runs (100 atoms): 583 to 949 s each on 16 vCPUs (AMD EPYC, Intel Xeon)."]}